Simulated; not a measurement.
{"formula": "C12H10O2PbS2", "space_group": "P2_1/c", "property": "surface energy and band edges", "of": {"face": "(1 0 2)", "termination": "H, with 2 H at 0.25 Å beneath it as cut"}, "method": {"name": "r²SCAN+rVV10 on a slab, with HSE06 for the band edges that are marked so", "program": "dft", "known_error": "In our tests on ten faces, ionisation energies were on average 0.4 eV off in HSE06 and 0.8 in r²SCAN, and up to 1.1 and 1.7 too low (MgO), and seven faces' affinities 0.3 and 0.4 eV off on average, and up to 0.9 and 1.2; the surface energy is untested."}, "notes": ["The band edges are the crystal's own, and leave out the face's states in the gap.", "Layers, chains or molecules can stay where the learned potential left them, with forces under the limit, so the outer atoms' moves are unsure.", "The cut breaks 2.5 Pb–S (3.01 Å) bonds per nm², for the two new faces together.", "The slab is bare and stoichiometric. A learned potential (PET-OMat) chose its cut and starting positions, from which r²SCAN+rVV10 relaxed it, with its middle held. A reconstruction may have been missed.", "The remaining notes are on the crystal's structure and ground state.", "Without spin–orbit coupling, the gap in r²SCAN+rVV10 of a compound of Pb, Bi or Po can be far wider than the real one, as it is in PbTe and Bi₂Te₃.", "With spin–orbit coupling a gap in r²SCAN+rVV10 is usually too narrow, so it needn't be nearer the real one than the gap without."], "caution": "The crystal's structure or ground state is in some doubt; see the notes after the results.", "structure": {"cell": {"a": 14.987, "b": 5.11, "c": 7.554, "beta": 97.71}, "sites": [["Pb", "2a", 0, 0, 0], ["H", "4e", 0.1932, 0.1408, 0.7084], ["H", "4e", 0.2325, 0.6422, 0.5048], ["H", "4e", 0.3529, 0.1419, 0.6652], ["H", "4e", 0.3927, 0.6445, 0.4637], ["H", "4e", 0.491, 0.335, 0.7531], ["C", "4e", 0.2007, -0.0009, 0.3576], ["C", "4e", 0.2364, 0.2985, 0.7645], ["C", "4e", 0.2581, 0.7008, 0.9295], ["C", "4e", 0.3267, 0.2975, 0.741], ["C", "4e", 0.3485, 0.7001, 0.9072], ["C", "4e", 0.3828, 0.0013, 0.3126], ["O", "4e", 0.4719, -0.0083, 0.2892], ["S", "4e", 0.0853, 0.502, 0.8846]], "relaxed_in": "r²SCAN+rVV10", "starting_structure": "a measured one from the Crystallography Open Database", "slab": {"atoms": 270, "thickness_A": 17.6, "surface_cell": {"a": 5.11, "b": 31.88, "gamma": 90.0}}}, "values": {"surface_energy_J_per_m2": 0.18, "ionisation_energy_eV": 5.03, "electron_affinity_eV": 3.67, "ionisation_energy_hse06_eV": 5.33, "electron_affinity_hse06_eV": 3.45, "gap_at_face_eV": 1.26, "filled_surface_states_above_valence_top_eV": 0.1, "tensile_surface_stress_averaged_over_directions_N_per_m": 0.2, "outer_atoms_move_out_from_slab_middle_A": {"H": 0.1}}, "ground_state": {"method": "r²SCAN+rVV10", "program": "dft", "energy_above_hull_meV_per_atom": 184, "magnetic_order": "none"}, "notes_on_the_results": {"notes": ["The values leave out spin–orbit coupling, which takes the crystal's gap from 1.37 to 1.11 eV, and can move both band edges.", "Another cut of this face gives 0.25 J/m².", "The remaining notes are on the crystal's structure and ground state.", "The crystal's relaxation moved far from the starting structure."]}, "run_times": {"this_property": ["The learned potential PET-OMat, first guess at the structure, which DFT may not use (54 atoms): 17 s on 4 vCPUs (Intel Xeon).", "The learned potential PET-OMat, screening and relaxations of candidate slabs, 4 runs: from 5.4 min (at most 128 atoms, 1 face) to 14 min (at most 200 atoms, 9 faces) on 16 vCPUs (Intel Xeon), summing to 33 min.", "r²SCAN+rVV10 relaxation in a fixed cell, 8 runs (cell with vacuum): from 38 s (108 atoms, 4 k-points, 12 steps) to 6.8 min (270 atoms, 4 k-points, 9 steps) on 16 vCPUs, summing to 28 min.", "r²SCAN+rVV10 single point, 15 runs: from 9 s (108 atoms, 3 k-points, cell with vacuum) to 2.9 min (270 atoms, 4 k-points, cell with vacuum) on 16 vCPUs, summing to 13 min.", "r²SCAN+rVV10 single point with band energies, 6 runs: from 8 s (54 atoms, 12 k-points, bands at 1 k-point) to 6.2 min (270 atoms, 4 k-points, bands at 13 k-points, cell with vacuum) on 16 vCPUs (Intel Xeon), summing to 17 min.", "HSE06 single point with band energies (54 atoms, 32 k-points, bands at 2 k-points): 55 s on 32 vCPUs (AMD EPYC).", "HSE06 single point, 4 runs (3 k-points, cell with vacuum): from 1.9 min (108 atoms) to 7.2 min (162 atoms) on 16 vCPUs (Intel Xeon), summing to 19 min.", "Together these used 30 vCPU-hours.", "These runs were for 4 cuts of its faces together."]}}